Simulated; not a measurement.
{"formula": "In2Te3", "space_group": "C2/m", "property": "refractive index and optical absorption", "method": {"name": "r²SCAN+rVV10 by independent particles, moved to HSE06's gap, without excitons, local fields, phonons or spin–orbit coupling", "program": "dft", "known_error": "In our tests on 54 crystals with direct gaps over 1.2 eV, it missed the refractive index measured below the gap by 3% on average, while Abbe numbers were about a quarter too high, and absorption near the edge was often only half the measured."}, "notes": ["Local fields would lower the index and the absorption most for light polarised perpendicular to its layers. In our tests on four layered semiconductors, that index less the one within the layers was 0.2 to 0.6 too high, so a large birefringence may be half the real one, and a small one many times too small or of the wrong sign. If p, d or f levels of Te form a band edge, spin–orbit coupling mixes them, which can brighten a weak or forbidden transition, though not one that parity forbids, and can shrink the spread between polarisations.", "The onsets share the error of HSE06's gap. In our tests on 150 semiconductors to which it gave 1 to 4 eV, HSE06 missed the measured gap by 0.3 eV on average, and was up to about 1 eV too narrow in ionic ones.", "Coordinates of k are in the reciprocal axes of the conventional cell.", "The remaining notes are on the crystal's structure and ground state.", "Without spin–orbit coupling, a narrow gap in r²SCAN+rVV10 of a compound of Sb, Te, Hg or Tl can be too wide as well as too narrow."], "caution": "Some of these results are doubtful; see the notes after them.", "values": {"refractive_index_at_long_wavelengths": 3.1, "electronic_permittivity": 9.62, "refractive_index_at_589_nm": 3.9, "refractive_index_at_589_nm_by_polarisation": {"along a": 3.49, "along b": 3.81, "perpendicular to the ab plane": 4.35}, "birefringence_at_long_wavelengths": 0.373, "birefringence_at_589_nm": 0.857, "abbe_number": null, "onset_of_direct_absorption_at_1_per_μm_eV": 1.51, "onset_above_band_gap_eV": 0.24, "onset_of_direct_absorption_at_10_per_μm_eV": 1.99, "direct_absorption_at_589_nm_per_μm": 14, "efficiency_of_an_ideal_solar_cell_0.5_μm_thick_by_direct_absorption_percent": 26.5}, "structure": {"cell": {"a": 15.112, "b": 4.231, "c": 11.282, "beta": 98.32}, "sites": [["In", "4i", 0.1606, 0, 0.4167], ["In", "4i", 0.3292, 0, 0.9351], ["Te", "4i", 0.1372, 0, 0.8976], ["Te", "4i", 0.3464, 0, 0.3999], ["Te", "4i", 0.4236, 0, 0.745]], "relaxed_in": "r²SCAN+rVV10", "starting_structure": "a calculated one from the Open Quantum Materials Database"}, "ground_state": {"method": "r²SCAN+rVV10", "program": "dft", "energy_above_hull_meV_per_atom": 49, "magnetic_order": "none"}, "notes_on_the_results": {"notes": ["Every transition is moved up by 0.32 eV, which makes the least direct gap 1.36 eV, as in HSE06. The band gap in HSE06 is 1.27 eV, and without phonons nothing is absorbed between the two.", "The transition across r²SCAN+rVV10's least direct gap, at the zone-boundary point k = (1, 0, −0.5), is weak: its Kane energy 2|p|²/m is 0.45 eV, as a mean over polarisations. The first transition at that point whose mean Kane energy is 1 eV or more lies 0.81 eV higher.", "Some polarisation reaches 1 per μm at 1.39 eV, and at 1.77 eV all of them do, a spread of 0.37 eV. The first polarisation lies along b and the last at 14° from a, 90° apart.", "Up to 8 eV, the mean ε₂, smoothed by 0.1 eV, has peaks of 12 at 3.1 eV, 12 at 4.0 eV and 11 at 5.1 eV.", "Light of 589 nm lies above the direct gap, so the index there is the real part of a complex one, which we haven't tested and which can change fast with the wavelength. The mean index doesn't rise from 656 nm to 486, where it is 3.85 and 3.64, so it has no Abbe number.", "Sunlight (AM1.5G) offers 36.7 mA/cm² above the band gap of 1.27 eV, of which a film 500 nm thick on a mirror, with no reflection at its front, absorbs 29.7 by direct transitions. With only the radiative loss of a perfect absorber with that gap, a film's efficiency would be 26.5%.", "Spin–orbit coupling, which is left out, narrows the least direct gap by 0.06 eV, and may move the onsets by as much.", "The remaining notes are on the crystal's structure and ground state.", "The crystal lies 49 meV per atom above another structure of this formula, one from our own calculations in space group Cc."]}, "run_times": {"this_property": ["HSE06 single point with band energies (10 atoms, 60 k-points, bands at 8 k-points): 28 s on 32 vCPUs (AMD EPYC).", "r²SCAN+rVV10 single point with independent-particle optics (10 atoms, 108 k-points, 135 bands, k·p interpolation between the k-points): 34 s on 16 vCPUs (AMD EPYC).", "r²SCAN+rVV10 single point with independent-particle optics (10 atoms, 108 k-points, 1 k-point for the optics, 18 empty bands): 15 s on 16 vCPUs (AMD EPYC).", "Together these used 28 vCPU-minutes."]}}